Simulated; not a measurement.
{"formula": "SrMg2ZnIn", "space_group": "I4mm", "property": "relaxed structure and formation energy", "method": {"name": "r²SCAN", "program": "dft", "known_error": "On alloys and other crystals with few anions or none in our tests, it missed measured formation enthalpies by 0.05 eV per atom and volumes by 1.5% on average. Its competing phases and elements may have used any of our builds. Put on one zero, their energies agreed within 0.13 meV per atom in nine of ten, but about one magnetic run in fifty ended in another state."}, "notes": ["A learned potential took the relaxation's first steps, and DFT finished it. No distortion of lower symmetry was looked for, except any that an order of spins or orbitals brings, so the crystal may be unstable against one.", "The hull is built from a list of measured and predicted phases of these elements, in the same method. Most of those were relaxed by a learned potential and then loosely by DFT, which in a few left the potential's cell as it was.", "The states at the Fermi level are averaged over about 0.1 eV.", "Our list of phases has no other structure of this formula, so none was compared."], "values": {"formation_energy_eV_per_atom": -0.272, "energy_above_hull_meV_per_atom": 34, "cohesive_energy_eV_per_atom": 2.09, "band_gap_eV": 0.0, "states_at_fermi_level_per_eV_per_atom": 0.62, "unenhanced_sommerfeld_coefficient_mJ_per_K2_per_mol_of_atoms": 1.47, "density_g_per_cm3": 4.03, "volume_Å3_per_atom": 26.05, "magnetic_order": "none", "dimensions_of_bonding": 3, "is_polar": true, "nearest_neighbours_Å": {"Zn–In": 2.69, "Mg–Zn": 2.81, "Sr–Zn": 3.5}, "neighbours": {"Sr": "4 Zn at 3.50 Å, 4 In at 3.51 Å and 8 Mg (4 at 3.76 and 4 at 3.97 Å)", "Mg": "2 Zn at 2.81 Å, 2 In at 2.97 Å, 4 Mg at 3.24 Å and 4 Sr (2 at 3.76 and 2 at 3.97 Å) [distorted cuboctahedron]", "Zn": "1 In at 2.69 Å, 4 Mg at 2.81 Å and 4 Sr at 3.50 Å", "In": "1 Zn at 2.69 Å, 4 Mg at 2.97 Å and 4 Sr at 3.51 Å"}, "lowest_mixture_of_other_formulas": [{"formula": "SrMgIn", "space_group": "P4/nmm", "share_of_atoms": 0.6, "formation_energy_eV_per_atom": -0.428, "structure_is_by_analogy": true}, {"formula": "MgZn2", "space_group": "P6_3/mmc", "share_of_atoms": 0.3, "formation_energy_eV_per_atom": -0.165, "structure_is_from": "the Materials Project"}, {"formula": "Mg", "share_of_atoms": 0.1}], "energy_above_that_mixture_meV_per_atom": 34}, "structure": {"cell": {"a": 4.577, "c": 12.431}, "sites": [["Sr", "2a", 0, 0, 0], ["Mg", "4b", 0, 0.5, 0.2395], ["Zn", "2a", 0, 0, 0.6077], ["In", "2a", 0, 0, 0.3912]], "relaxed_in": "r²SCAN", "before_relaxation": {"source": "a calculated one from the Open Quantum Materials Database", "space_group": "I4mm", "cell": {"a": 4.564, "c": 12.621}, "sites": [["Sr", "2a", 0, 0, 0], ["Mg", "4b", 0, 0.5, 0.2387], ["Zn", "2a", 0, 0, 0.6078], ["In", "2a", 0, 0, 0.3908]]}}, "notes_on_the_results": {"notes": ["The formation energy is relative to fcc Sr (ferromagnetic in r²SCAN, unlike the real metal; the moments lower that metal by about 8 meV per Sr atom), hcp Mg, hcp Zn and tetragonal In.", "No moments survive from a start with parallel spins."]}, "run_times": {"relaxation_and_ground_state": ["The learned potential PET-MAD, first guess at the structure, which DFT may not use (5 atoms): 12 s on 4 vCPUs (AMD EPYC).", "r²SCAN single point, 4 runs (5 atoms): from 7 s (243 k-points, light settings) to 11 s (800 k-points) on 4 vCPUs (AMD EPYC), summing to 37 s.", "r²SCAN relaxation (5 atoms, 288 k-points, 5 steps): 16 s on 4 vCPUs (AMD EPYC).", "r²SCAN relaxation (5 atoms, 800 k-points, 5 steps): 10 s on 16 vCPUs (AMD EPYC).", "r²SCAN single point with band energies (5 atoms, 400 k-points, bands at 153 k-points): 20 s on 4 vCPUs (AMD EPYC).", "Together these used 8.3 vCPU-minutes."]}}